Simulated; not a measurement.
{"formula": "Zr5SnGe2", "space_group": "I4/mcm", "property": "Mössbauer parameters", "of": {"nucleus": "119Sn"}, "method": {"name": "r²SCAN", "program": "dft", "known_error": "In our tests its isomer shifts missed 27 measured ones by 0.12 mm/s on average, and its splittings were typically a quarter off, and too large for tin(II)."}, "notes": ["The parameters are for atoms at rest. Velocities are for the γ ray of 23.87 keV. The splitting has the sign of eQVzz, for the excited level's tabulated quadrupole moment Q of −132 mb (Stone, IAEA, INDC(NDS)-0833, 2021).", "The isomer shift is against CaSnO₃ or SnO₂, from the density at the nucleus by a straight line that is fitted to the measured shifts of 27 sites. How well it ranks similar crystals hasn't been tested.", "Spin–orbit coupling is left out, which can move the gradients at and beside Sn. In our tests it moved some heavy elements' by next to nothing, and Bi's in Bi₂Se₃ by over half."], "values": {"sites": {"Sn": {"isomer_shift_mm_per_s": 1.61, "quadrupole_splitting_mm_per_s": -0.24, "Vzz_1e21_V_per_m2": 2.91, "asymmetry": 0, "Vzz_axis": "along c (towards a neighbouring Zr)"}}}, "structure": {"cell": {"a": 7.217, "c": 12.753}, "sites": [["Zr", "4c", 0, 0, 0], ["Zr", "16l", 0.1594, 0.6594, 0.1464], ["Sn", "4a", 0, 0, 0.25], ["Ge", "8h", 0.3621, 0.8621, 0]], "relaxed_in": "r²SCAN", "starting_structure": "a calculated one from the Alexandria database"}, "ground_state": {"method": "r²SCAN", "program": "dft", "energy_above_hull_meV_per_atom": 27, "magnetic_order": "none"}, "notes_on_the_results": {"notes": ["By Löwdin's projections, Sn's valence shell holds 1.31 s and 3.27 p electrons, of which the p orbital along the axis of Vzz holds 1.09 electrons, and the two across it 1.09 each on average. These counts move charge from anions to cations, so they compare only between sites with like neighbours, and to about 0.03 electron. In our tests an imbalance of under 0.2 electron followed the gradient poorly. In a few test crystals an s electron was worth about +3.6 mm/s of shift, and a p electron −0.4."]}, "run_times": {"this_property": ["r²SCAN single point with electric field gradients (16 atoms, 600 k-points): 13 s on 16 vCPUs (AMD EPYC).", "r²SCAN single point with electric field gradients (16 atoms, 256 k-points): 24 s on 4 vCPUs (AMD EPYC).", "r²SCAN single point (16 atoms, 256 k-points): 40 s on 4 vCPUs (AMD EPYC).", "Together these used 7.7 vCPU-minutes."]}}